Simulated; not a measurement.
{"formula": "ZrSi", "space_group": "Pnma", "property": "dilute substitutional solute", "of": {"solute": "Sn"}, "method": {"name": "r²SCAN supercell, relaxed in a fixed cell and corrected for its strain", "program": "dft", "known_error": "In pure non-magnetic metals, plain r²SCAN missed 22 measured heats of solution by 0.13 eV on average and up to 0.5, 32 changes of volume by 0.6 Å³ and up to 3.8, with transition metals' the worst, and 18 bindings with a vacancy by 0.07 eV and up to 0.2, and all three heats at saturation were 0.3 to 0.7 eV too high; no compound was checked."}, "notes": ["One atom of Sn took the place of one of Si or Zr in a supercell of 48 atoms that repeats every 9.6 Å, and the atoms were relaxed in the fixed cell. Each of two unlike sites was calculated."], "structure": {"cell": {"a": 7.006, "b": 3.794, "c": 5.317}, "sites": [["Zr", "4c", 0.1755, 0.25, 0.125], ["Si", "4c", 0.0428, 0.25, 0.637]], "relaxed_in": "r²SCAN", "starting_structure": "a calculated one from the Materials Project"}, "values": {"replaces": "Si", "heat_of_solution_from_its_element_eV": 0.37, "chemical_potential_of_the_replaced_atom_for_that_heat_from_its_element_eV": -1.24, "heat_of_solution_at_saturation_eV": 0.91, "change_of_volume_Å3_per_solute_atom": 10.7}, "ground_state": {"method": "r²SCAN", "program": "dft", "energy_above_hull_meV_per_atom": 0, "magnetic_order": "none"}, "notes_on_the_results": {"notes": ["Its heat of solution on Si is 0.37 eV, counted from grey Sn (space group Fd-3m). That is for the growth of the host that favours the solute most, with a chemical potential, counted from the element at 0 K, of −1.24 eV for Si, in equilibrium with solid Zr₅Si₄ from the Materials Project. The heat would be 2.78 eV on Zr, in the growth that favours each. So those differences needn't be site preferences. The Sn prefers the site of Si to that of Zr by 3.63 eV where the host is grown poorest in Si, and the site of Si to that of Zr by 1.18 eV where it is poorest in Zr. At saturation the heat on Si is 0.91 eV, with chemical potentials, counted from the elements at 0 K, of −0.04 eV for Sn and −0.74 eV for Si, in equilibrium with solid ZrSn₂ from the Materials Project and solid Zr₅Sn₃Si from the Materials Project. The higher the heat at saturation, the less dissolves. r²SCAN puts grey tin about 0.1 eV too low beside the metal, which raises a heat that is counted from it.", "With the Sn on Si, relaxing moves the nearest atoms: 2 Si by 0.09 Å outwards; 7 Zr by 0.02 to 0.14 Å outwards. The Sn ends 0.09 Å off the site, and as nearest neighbours has 2 Si at 2.61 Å and 7 Zr at 2.80 to 3.02 Å. By the cell's stress and the host's bulk modulus, each atom of Sn would swell the crystal by 10.7 Å³, or 60% of a mean atom's volume. For the fixed cell's strain, 0.04 eV has been taken off its energy there. For a large misfit, larger cells changed the heats by up to 0.2 eV in our three tests, and may change them by more. This state has no moments, and no run started with one on the solute.", "On Zr the Sn would change the volume by +5.3 Å³, and has 7 Si at 2.72 to 3.06 Å and 2 Zr at 3.21 Å.", "No site between the atoms was calculated. Each cell was relaxed again after the Sn had been pushed 0.3 Å off its place, so that no symmetry could hold it. That gained no more than 0.02 eV. A lower form may still have been missed. Zero-point motion and the entropy of vibrations are left out."]}, "run_times": {"this_property": ["Choice of a supercell: 2 s on 16 vCPUs (AMD EPYC).", "r²SCAN single point, 3 runs (8 atoms, 1,080 k-points): 52 to 62 s each on 4 vCPUs, summing to 2.8 min.", "r²SCAN relaxation in a fixed cell, 6 runs (48 atoms, 24 k-points): from 25 s (4 steps) to 43 s (5 steps) on 16 vCPUs (AMD EPYC), summing to 3.6 min.", "r²SCAN single point, 4 runs (48 atoms): from 41 s (24 k-points, spin-polarised) to 2.4 min (180 k-points) on 16 vCPUs (AMD EPYC), summing to 5.9 min.", "Together these used 2.7 vCPU-hours.", "Its runs, timed or not, include those on the perfect crystal, but not any shared ones behind its elements' energies and its competing phases."]}}